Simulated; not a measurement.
{"formula": "BaAu4In2Bi", "space_group": "R-3m", "property": "relaxed structure and formation energy", "method": {"name": "r²SCAN", "program": "our DFT code", "known_error": "On alloys and other crystals with few anions or none in our tests, it missed measured formation enthalpies by 0.05 eV per atom and volumes by 1.5% on average. Its competing phases and elements may have used any of our builds. Put on one zero, their energies agreed within 0.13 meV per atom in nine of ten, but about one magnetic run in fifty ended in another state."}, "notes": ["A learned potential took the relaxation's first steps, and DFT finished it. No distortion of lower symmetry was looked for, except any that an order of spins or orbitals brings, so the crystal may be unstable against one.", "The values with spin–orbit coupling rest on a further run, with no atom moved. All the others leave it out. In our tests on six compounds, our DFT code and VASP differed by 0.01 eV per atom on average in the coupling's effect on the formation energy.", "The hull is built from a list of measured and predicted phases of these elements, in the same method. Most of those were relaxed by a learned potential and then loosely by DFT, which in a few left the potential's cell as it was.", "In our tests the cohesive energies of 22 transition metals missed by 0.4 eV per atom on average, and a compound carries its elements' errors in proportion.", "Without spin–orbit coupling, which lowers free atoms of Tl, Pb, Bi and Po, the cohesive energy is too high.", "The states at the Fermi level are averaged over about 0.1 eV.", "A label such as Au1 counts that element's sites, in the structure's order.", "Our list of phases has no other structure of this formula, so none was compared."], "structure": {"cell": {"a": 4.62, "c": 32.987}, "sites": [["Ba", "3a", 0, 0, 0], ["Au", "6c", 0, 0, 0.1207], ["Au", "6c", 0, 0, 0.3971], ["In", "6c", 0, 0, 0.2458], ["Bi", "3b", 0, 0, 0.5]], "relaxed_in": "r²SCAN", "before_relaxation": {"source": "a calculated one from the Alexandria database", "space_group": "R-3m", "cell": {"a": 4.691, "c": 32.839}, "sites": [["Ba", "3a", 0, 0, 0], ["Au", "6c", 0, 0, 0.1209], ["Au", "6c", 0, 0, 0.3973], ["In", "6c", 0, 0, 0.2458], ["Bi", "3b", 0, 0, 0.5]]}}, "values": {"formation_energy_eV_per_atom": -0.368, "energy_above_hull_meV_per_atom": 126, "cohesive_energy_eV_per_atom": 3.22, "band_gap_eV": 0.0, "states_at_fermi_level_per_eV_per_atom": 0.36, "unenhanced_sommerfeld_coefficient_mJ_per_K2_per_mol_of_atoms": 0.86, "density_g_per_cm3": 11.14, "volume_Å3_per_atom": 25.41, "magnetic_order": "none", "formation_energy_with_spin_orbit_eV_per_atom": -0.354, "band_gap_with_spin_orbit_eV": 0.0, "states_at_fermi_level_with_spin_orbit_per_eV_per_atom": 0.36, "dimensions_of_bonding": 3, "is_polar": false, "nearest_neighbours_Å": {"Au–In": 2.78, "Au–Bi": 3.07, "Ba–Au": 3.4}, "neighbours": {"Ba": "6 Au at 3.40 Å and 6 In at 3.93 Å", "Au1": "3 In at 2.88 Å, 3 Bi at 3.07 Å and 3 Au at 3.26 Å", "Au2": "3 In at 2.78 Å, 3 Au at 3.26 Å, 1 Bi at 3.39 Å and 3 Ba at 3.40 Å", "In": "6 Au (3 at 2.78 and 3 at 2.88 Å), 3 Bi at 3.73 Å and 3 Ba at 3.93 Å", "Bi": "8 Au (6 at 3.07 and 2 at 3.39 Å)"}, "lowest_mixture_of_other_formulas": [{"formula": "AuIn", "space_group": "Cmcm", "share_of_atoms": 0.5, "formation_energy_eV_per_atom": -0.28, "structure_is_from": "our own calculations"}, {"formula": "BaAuBi", "space_group": "P6_3/mmc", "share_of_atoms": 0.225, "formation_energy_eV_per_atom": -0.934}, {"formula": "BaAu5", "space_group": "P6/mmm", "share_of_atoms": 0.15, "formation_energy_eV_per_atom": -0.486, "structure_is_from": "the Materials Project"}, {"formula": "BaAu2Bi2", "space_group": "P2_1/m", "share_of_atoms": 0.125, "formation_energy_eV_per_atom": -0.574, "structure_is_by_analogy": true}], "energy_above_that_mixture_meV_per_atom": 126}, "notes_on_the_results": {"notes": ["The formation energy is relative to bcc Ba, fcc Au, tetragonal In and rhombohedral Bi.", "No lower state came from starting with parallel spins."]}, "run_times": {"relaxation_and_ground_state": ["The learned potential PET-MAD, first guess at the structure, which DFT may not use (8 atoms): 14 s on 4 vCPUs (AMD EPYC).", "Our DFT code, r²SCAN single point, 5 runs (8 atoms): from 9 s (200 k-points, light settings) to 24 s (200 k-points, spin-polarised, light settings) on 4 vCPUs (Intel Xeon), summing to 83 s.", "Our DFT code, r²SCAN relaxation (8 atoms, 242 k-points, 6 steps): 12 s on 16 vCPUs (Intel Xeon).", "Our DFT code, r²SCAN single point with band energies (8 atoms, 338 k-points, bands at 126 k-points): 8 s on 16 vCPUs (AMD EPYC).", "Our DFT code, r²SCAN single point with density of states (8 atoms, 100 k-points, 800-point k-mesh for the density of states): 40 s on 4 vCPUs (Intel Xeon).", "Our DFT code, r²SCAN+SOC single point with density of states (8 atoms, 100 k-points, 800-point k-mesh for the density of states): 15 s on 16 vCPUs (AMD EPYC).", "Together these used 18 vCPU-minutes."]}}